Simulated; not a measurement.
{"formula": "Fe2AsTe3", "space_group": "Pm", "property": "magnetic ground state among collinear orders", "method": {"name": "r²SCAN", "program": "dft", "known_error": "On metals of V to Ni other than oxides and halides in our tests, it told rightly whether a magnet has a net moment or is an antiferromagnet in 82 of 96, made strong magnets' net moments 14% too large on average, and gave moments to 13 of 22 that have no magnetic order. Its competing phases and elements may have used any of our builds. Put on one zero, their energies agreed within 0.13 meV per atom in nine of ten, but about one magnetic run in fifty ended in another state."}, "notes": ["The moments are spins alone, and a site's is that within a sphere whose radius is about 0.4 of its atom's shortest bond.", "A label such as Fe1 counts that element's sites, in the structure's order.", "The values with spin–orbit coupling rest on a further run, with no atom moved and the spins started along c. All the others leave it out.", "The polarisation is averaged over about 0.1 eV.", "Moments that are too large can reverse the polarisation's sign, as they do in iron.", "In our tests r²SCAN made most magnetic metals' net moments too large, a few by over half. A weak moment can be several times too large, and even a large one may not be real."], "caution": "Some of these results are doubtful; see the notes after them.", "structure": {"cell": {"a": 5.206, "b": 3.783, "c": 6.19, "beta": 90.5}, "sites": [["Fe", "1a", 0, 0, 0], ["Fe", "1b", 0.4781, 0.5, 0.4842], ["As", "1a", 0.2081, 0, 0.3459], ["Te", "1a", 0.7947, 0, 0.6218], ["Te", "1b", 0.2741, 0.5, 0.8567], ["Te", "1b", 0.7192, 0.5, 0.1302]], "relaxed_in": "r²SCAN", "starting_structure": "a calculated one from the Open Quantum Materials Database"}, "values": {"magnetic_order": "ferrimagnetic", "kind_of_order_is_decided_in_this_method": true, "net_moment_μB_per_formula_unit": 1.07, "magnetisation_T": 0.1, "site_moments_μB": {"Fe1": -0.39, "Fe2": 1.68, "As": -0.06}, "spin_polarisation_at_fermi_level_percent": 40, "with_spin_orbit": {"sizes_of_spin_moments_μB": {"Fe": {"from": 0.4, "to": 1.68}}, "net_spin_moment_μB_per_formula_unit": 1.08}, "without_it_on_the_same_k_points": {"sizes_of_spin_moments_μB": {"Fe": {"from": 0.4, "to": 1.69}}, "net_spin_moment_μB_per_formula_unit": 1.08}, "list_of_orders": [{"order": "parallel spins on Fe2 with Fe1 opposed", "energy_meV_per_magnetic_atom": 0}, {"order": "spins opposed in none of the Fe2–Fe2 pairs at 3.78 Å, all at 5.21 Å and all at 6.19 Å (1.7 μB on only half of the Fe)", "energy_meV_per_magnetic_atom": 7.5}, {"order": "spins opposed in none of the Fe2–Fe2 pairs at 3.78 Å, none at 5.21 Å and all at 6.19 Å (1.6 μB on only half of the Fe)", "energy_meV_per_magnetic_atom": 16.1}, {"order": "spins opposed in none of the Fe2–Fe2 pairs at 3.78 Å, half at 5.21 Å and half at 6.19 Å", "energy_meV_per_magnetic_atom": 16.6}, {"order": "spins opposed in all of the Fe2–Fe2 pairs at 3.78 Å, none at 5.21 Å and all at 6.19 Å (1.6 μB on only half of the Fe)", "energy_meV_per_magnetic_atom": 28}]}, "ground_state": {"method": "r²SCAN", "program": "dft", "energy_above_hull_meV_per_atom": 67}, "notes_on_the_results": {"notes": ["By their coarse meshes of k-points, the list's energies can be several meV off.", "This is the lowest state found from 19 collinear starts. The list's distances and energies, per magnetic atom, are from rougher runs with fewer k-points, on the structure relaxed from parallel spins. With the two compared states relaxed and with the full k-points, the best other state whose large spins aren't parallel lies 6.1 meV per magnetic atom higher. The list leaves out further states, from +27 up. The atoms that count as magnetic here are half of the Fe."]}}